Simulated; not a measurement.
{"formula": "Co2Sc3B2N3", "space_group": "I4/mmm", "property": "optical response and colour of a metal", "method": {"name": "r²SCAN", "program": "dft", "known_error": "In our tests on 21 metals, its reflectance near 633 nm missed the measured one by 4 percentage points in the median, but by 19 to 28 in copper, TiN and AuAl₂, and in an earlier test by 38 in VN."}, "notes": ["The spectrum is that of independent particles, without local fields or spin–orbit coupling. The free electrons' damping isn't calculated, but taken as 0.1 eV. The transitions between bands are smeared by 0.1 eV, and their lifetimes, which would smooth peaks and dips, are left out.", "A reflectance is a flat surface's at normal incidence, and the colour is that of its mirror reflection in daylight. They and ε are means over polarisations. The film is free-standing and has that mean ε, and the sunlight is AM1.5G. The sphere is far smaller than the wavelength, and a value for a range is a mean over photon energy.", "These are the figures of the magnetic order that is given, and can change much with that order. The plasma energy and colour can be far off if the moments are false.", "The lowest plasmon is taken as the first energy at which ε₁ rises through zero with an ε₂ under 2, or under 5 if that zero is sharp. The strongest peak of energy loss can lie far higher. Over 8 eV ε₁ often grazes zero, so the plasmon can be many eV wide, and another zero could have counted. Its energy hasn't been tested against measurement."], "caution": "The crystal's structure or ground state is in some doubt; see the notes after the results.", "values": {"unscreened_plasma_energy_of_free_electrons_eV": 3.01, "least_unscreened_plasma_energy_over_polarisations_eV": 2.28, "polarisation_of_plasmon_and_onset": "across c", "lowest_plasmon_eV": 11.82, "interband_onset_eV": null, "reflectance_percent": {"450 nm": 37, "550 nm": 40, "633 nm": 36, "650 nm": 37}, "permittivity_at_633_nm": {"ε1": 6.7, "ε2": 9.7}, "interband_ε2": {"0.5 eV": 7.3, "0.75 eV": 12, "1 eV": 20, "1.25 eV": 15, "1.5 eV": 12, "2 eV": 9.6, "3 eV": 10, "5 eV": 8.0}, "colour_CIELAB": {"L*": 68, "a*": -2, "b*": 2, "C*": 3}, "sunlight_absorbed_by_an_opaque_piece_percent": 57, "daylight_through_a_10_nm_film_percent": 37, "width_of_hyperbolic_range_eV": 0.0, "absorption_of_a_small_sphere_in_water_um2_per_um3": {"400 to 700 nm": 15, "700 to 1350 nm": 6.9}, "mean_interband_ε2_from_800_to_2500_nm": 14}, "structure": {"cell": {"a": 3.272, "c": 19.143}, "sites": [["Co", "4d", 0, 0.5, 0.25], ["Sc", "2a", 0, 0, 0], ["Sc", "4e", 0, 0, 0.3828], ["B", "4e", 0, 0, 0.1888], ["N", "2b", 0, 0, 0.5], ["N", "4e", 0, 0, 0.1115]], "relaxed_in": "r²SCAN", "starting_structure": "a calculated one from the Alexandria database"}, "ground_state": {"method": "r²SCAN", "program": "dft", "energy_above_hull_meV_per_atom": 64, "magnetic_order": "ferromagnetic", "kind_of_order_is_decided_in_this_method": false}, "notes_on_the_results": {"notes": ["The free electrons' plasma energy is 3.01 eV (3.3 across c and 2.3 along c). The plasmon is given for light polarised across c, where the crystal conducts best. That polarisation's ε₁ first rises through zero at 0.63 eV, but with an ε₂ of 17 that is too damped to count as a plasmon. The lowest zero that is sharp, or has little loss, is the plasmon at 11.82 eV.", "Up to 8 eV, the mean ε₂ of the transitions between bands has a local peak of 23 at 1.1 eV. For light polarised across c, the ε₂ of the transitions between bands is already over 1 at 0.3 eV, the lowest energy that is looked at, so no onset is given. A clear window, in which it stays under 1 just above the plasmon, is looked for only where the plasmon lies under 5 eV.", "At 633 nm, depending on the polarisation, it reflects 34% across c and 41% along c, a contrast of 7 points.", "The absorption of a small sphere of it in water has no strong, clear peak between 0.5 and 5 eV, but rises to 48 μm² per μm³ by 5 eV. The sphere's plasmon needs ε₁ near −3.5 and a small ε₂.", "From 7.15 eV to 7.85 eV, ε₁ is negative for one polarisation and positive for another, and that is the widest of several such stretches. But to count as hyperbolic it has to be larger in size than ε₂ in both, and no such range is 0.05 eV wide. Within that stretch it comes nearest at 7.39 eV, where ε is −0.93 + 6.5i across c and 1.2 + 8.0i along c.", "The remaining notes are on the crystal's structure and ground state.", "The magnetic order is undecided, since the lowest states are too close to rank with confidence. DFT often gives a metal weak moments that the real one lacks, so this one's may not be real."]}, "run_times": {"this_property": ["r²SCAN single point with independent-particle optics (10 atoms, 1,024 k-points, 512-point k-mesh for the optics, 106 bands, k·p interpolation between the k-points, spin-polarised): 57 s on 16 vCPUs (AMD EPYC)."]}}